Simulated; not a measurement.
{"formula": "Na6CrCl8", "space_group": "I4/mmm", "property": "refractive index and optical absorption", "method": {"name": "r²SCAN+U by independent particles, moved to HSE06's gap, without excitons, local fields, phonons or spin–orbit coupling", "program": "dft", "known_error": "We have no test on magnets, and in our tests on 54 other crystals with direct gaps over 1.2 eV, it missed the refractive index measured below the gap by 3% on average."}, "notes": ["The onsets share the error of HSE06's gap. In our tests on 44 magnetic insulators of 3d metals, HSE06 missed the measured gap, mostly an edge of absorption, by 0.7 eV on average, and was usually too wide.", "Coordinates of k are in the reciprocal axes of the conventional cell.", "The remaining notes are on the crystal's structure and ground state.", "In our tests on five chlorides and bromides, the gap in r²SCAN with a U was up to 1.5 eV too narrow.", "r²SCAN+U can choose the wrong magnetic order, or give one to a crystal that really has none.", "With a U, an order of the d orbitals can distort a crystal far more than it really does."], "caution": "Some of these results are doubtful; see the notes after them.", "values": {"refractive_index_at_long_wavelengths": 1.58, "electronic_permittivity": 2.49, "refractive_index_at_589_nm": 1.6, "refractive_index_at_589_nm_by_polarisation": {"across c": 1.6, "along c": 1.59}, "birefringence_at_long_wavelengths": 0.015, "birefringence_at_589_nm": 0.015, "abbe_number": 46, "onset_of_direct_absorption_at_1_per_μm_eV": 3.24, "onset_above_band_gap_eV": 0.09, "onset_of_direct_absorption_at_10_per_μm_eV": 6.77, "direct_absorption_at_589_nm_per_μm": 0, "efficiency_of_an_ideal_solar_cell_0.5_μm_thick_by_direct_absorption_percent": 0.9}, "structure": {"cell": {"a": 7.851, "c": 11.262}, "sites": [["Na", "4c", 0, 0.5, 0], ["Na", "8f", 0.25, 0.25, 0.25], ["Cr", "2a", 0, 0, 0], ["Cl", "4d", 0, 0.5, 0.25], ["Cl", "4e", 0, 0, 0.2486], ["Cl", "8h", 0.2201, 0.2201, 0]], "relaxed_in": "r²SCAN+U (U = 1 eV on Cr)", "starting_structure": "a calculated one, made by putting other elements into a structure from the Materials Project or the Crystallography Open Database and relaxing it with the learned potential PET-OMat"}, "ground_state": {"method": "r²SCAN+U", "program": "dft", "energy_above_hull_meV_per_atom": 2, "magnetic_order": "ferromagnetic", "kind_of_order_is_decided_in_this_method": false}, "notes_on_the_results": {"notes": ["Every transition is moved up by 1.70 eV, which makes the least direct gap 3.23 eV, as in HSE06. The band gap in HSE06 is 3.15 eV, and without phonons nothing is absorbed between the two.", "The transition across r²SCAN+U's least direct gap, at the zone-boundary point k = (0.5, 0.5, 0.5), is weak: its Kane energy 2|p|²/m is 0.05 eV, as a mean over polarisations (0.00 across c and 0.15 along c). No transition at that point up to 3.0 eV higher has a mean Kane energy of 1 eV.", "The polarisations' onsets lie close together: their spread, from where one reaches 1 per μm to where all do, is 0.07 eV.", "Up to 10 eV, the mean ε₂, smoothed by 0.1 eV, has peaks of 0.26 at 6.1 eV, 0.51 at 7.1 eV, 0.84 at 7.8 eV and 1.9 at 9.2 eV.", "Sunlight (AM1.5G) offers 1.2 mA/cm² above the band gap of 3.15 eV, of which a film 500 nm thick on a mirror, with no reflection at its front, absorbs 0.4 by direct transitions. With only the radiative loss of a perfect absorber with that gap, a film's efficiency would be 0.9%. That is as uncertain as the absorption near the edge.", "The shift exceeds the gap that it corrects, so the strength of the absorption near the edge is uncertain. Where that absorption is strong, the index is uncertain too, even at long wavelengths. In a magnet one shift for all transitions is crude, and those within an ion's own shell, which colour many such crystals, are missing.", "The remaining notes are on the crystal's structure and ground state.", "The crystal's relaxation began in space group Fm-3m with 15 atoms in the primitive cell, and didn't keep that symmetry.", "The magnetic order is undecided, since the lowest states are too close to rank with confidence. The spins lie 7.9 Å or more apart and hardly couple, so they would be paramagnetic at all but the lowest temperatures.", "The gap depends on the order: in r²SCAN+U and on the same k-points, another state, with opposed spins and no net moment, has a gap that is 0.13 eV wider."]}, "run_times": {"this_property": ["HSE06 single point with band energies (15 atoms, 3×3×3 k-mesh, bands at 4 k-points, spin-polarised): 41 s on 16 vCPUs (Intel Xeon).", "r²SCAN+U single point with independent-particle optics (15 atoms, 128 k-points, 134 bands, k·p interpolation between the k-points, spin-polarised): 3.2 min on 4 vCPUs (Intel Xeon).", "r²SCAN+U single point with independent-particle optics (15 atoms, 128 k-points, 1 k-point for the optics, 31 empty bands, spin-polarised): 92 s on 4 vCPUs (Intel Xeon).", "Together these used 30 vCPU-minutes."]}}